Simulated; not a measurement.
{"material": "HfO2 with Ba on 3.12% of the cation sites and Nb on 6.25% of the cation sites, stress-free", "wanted": "its permittivity, stiffness and piezoelectric constants", "series": ["Fluorite oxides with 1 Ba on cation sites and 2 Nb on cation sites, in a cell of 32 formula units, stress-free: the host changes", "HfO2 with 1 X on cation sites and 2 Nb on cation sites, in a cell of 32 formula units, stress-free: the element X changes", "HfO2 with n Ba on cation sites and 2n Nb on cation sites, in a cell of 32 formula units, stress-free: the number n changes"], "method": "Plane-wave PAW DFT in our DFT code, at 0 K, in a neutral periodic cell of 32 formula units, Hf29Nb2BaO64, with a smooth cutoff centred at 570 eV (510 in HSE06). Structures were searched with the learned potential PET-MAD, and relaxed on the forces of r²SCAN+rVV10. The cations are in one fixed quasi-random arrangement. The search for the tetragonal phase leans against forms in which Hf and Zr lose their eighth bond, so such a form can lie lower. The cell's edges are relaxed and its angles held, but for the monoclinic one. Values in r²SCAN, PBEsol, LDA and HSE06 are each relaxed again in that functional, on its own lattice. Gaps are between the last filled and the first empty level on four k-points that include Γ, after a search for lower electronic states. Optical permittivities and Born charges are by perturbation theory, on k-points that our DFT code refines. The ions' harmonic response, the stiffness and the Berry phases are by finite differences on the k-point (¼, ¼, ¼), and in HSE06 on those four points.", "definitions": "Permittivities are relative and at fixed strain, stiffnesses are at fixed field, and piezoelectric constants are the proper ones. All are those of one domain, with no part from moving walls, hopping defects or a change of phase. Axes 1, 2 and 3 are x, y and z, which lie along or near each cell's a, b and c. In the polar phase a is the long axis, and c points along the polarisation as counted from the fluorite structure. The tetragonal phase has a cell like the fluorite's, and its fourfold axis is that of its largest shift, which is usually a. d33f is along c, with the plane across it clamped. A mean is a third of the trace. The effective polar frequency is that at which one vibration with all the Born charges' strength would give the ions' part of the permittivity. The shifts are means along axis 3, for a field or a strain along it, and linearity is tested only there. Coordinations are Hoppe's effective ones.", "known_errors": ["Mean errors of r²SCAN+rVV10 against measurements at room temperature, with marks that were set beforehand: monoclinic and polar fluorites' static permittivity, 17% on 4 values (mark 25%); bulk yttria-stabilised zirconia's static permittivity, 21% on 4 values (mark 20%) and 44% on 1 change with doping, which misses; doped tetragonal and cubic films' static permittivity, 41% on 6 values (mark 25%), which misses; yttria-stabilised zirconia's optical permittivity, 9% on 1 value (mark 10%).", "For HfO2 and its alloys alone, the sizes were off by these amounts: static permittivity −31 to +145% (8 values).", "For ZrO2 and its alloys alone, the sizes were off by these amounts: static permittivity −11 to +27% (6 values); optical permittivity +9% (1 value).", "Laboratories differ by up to about half on these permittivities. Stiffnesses, piezoelectric constants, strained films and uncompensated vacancies weren't checked against measurements.", "Against denser k-meshes, in one or two doped cells, the semilocal permittivities, stiffnesses and e33 moved by 0.2% at most, and the shears' e by under 2%, but the one k-point splits tetragonal HfO2's two equal principal values by up to 6%.", "In 16 polar cells VASP, along our DFT code's patterns of shifts, differed on average by 2.9% in the ions' part of ε33, 3.7% in e33 and 0.6% in C33.", "In 3 doped hafnias, the standard deviation between two or three quasi-random arrangements was 0 to 2% in the monoclinic phase's mean static permittivity, 1 to 5% in the polar one's, 18 to 39% in the tetragonal one's and 7 to 43% in e33.", "In 5 doped zirconias, the standard deviation between two or three quasi-random arrangements was 0 to 1% in the monoclinic phase's mean static permittivity, 1 to 10% in the polar one's, 2 to 7% in the tetragonal one's and 3 to 32% in e33."], "doubts": ["Some of these results are doubtful; see the notes after them."], "phases": {"polar orthorhombic (Pca2₁)": {"mean_static_permittivity": {"r²SCAN+rVV10": 23.2, "r²SCAN": 24.2, "PBEsol": 24.6, "LDA": 23.0, "HSE06": 23.4}, "static_permittivity_11_22_33": {"r²SCAN+rVV10": [20.7, 25.6, 23.2], "r²SCAN": [21.2, 27.0, 24.3], "PBEsol": [22.0, 27.7, 24.1], "LDA": [20.8, 25.9, 22.4], "HSE06": [20.4, 26.1, 23.8]}, "mean_optical_permittivity": {"r²SCAN+rVV10": 4.85, "r²SCAN": 4.82, "PBEsol": 5.27, "LDA": 5.3, "HSE06": 4.5}, "e33_C_per_m2": {"r²SCAN+rVV10": -1.5, "r²SCAN": -1.4, "PBEsol": -1.43, "LDA": -1.58, "HSE06": -1.43}, "e31_C_per_m2": {"r²SCAN+rVV10": -1.92, "r²SCAN": -2.33, "PBEsol": -1.88, "LDA": -1.52, "HSE06": -2.44}, "e32_C_per_m2": {"r²SCAN+rVV10": -1.57, "r²SCAN": -1.6, "PBEsol": -1.51, "LDA": -1.46, "HSE06": -1.57}, "e15_C_per_m2": {"r²SCAN+rVV10": -0.22, "r²SCAN": -0.28, "PBEsol": -0.21, "LDA": -0.14, "HSE06": -0.31}, "e24_C_per_m2": {"r²SCAN+rVV10": 0.76, "r²SCAN": 0.76, "PBEsol": 0.8, "LDA": 0.81, "HSE06": 0.67}, "d33_pm_per_V": {"r²SCAN+rVV10": -2.3, "r²SCAN": -1.7, "PBEsol": -2.2, "LDA": -3.0, "HSE06": -1.8}, "d31_pm_per_V": {"r²SCAN+rVV10": -3.8, "r²SCAN": -5.8, "PBEsol": -3.9, "LDA": -2.2, "HSE06": -6.4}, "d32_pm_per_V": {"r²SCAN+rVV10": -1.8, "r²SCAN": -1.6, "PBEsol": -1.8, "LDA": -1.8, "HSE06": -1.3}, "d15_pm_per_V": {"r²SCAN+rVV10": -2.3, "r²SCAN": -3.3, "PBEsol": -2.4, "LDA": -1.5, "HSE06": -3.6}, "d24_pm_per_V": {"r²SCAN+rVV10": 8.5, "r²SCAN": 8.7, "PBEsol": 9.5, "LDA": 9.0, "HSE06": 7.5}, "d33f_pm_per_V": {"r²SCAN+rVV10": -4.1, "r²SCAN": -3.78, "PBEsol": -4.05, "LDA": -4.36, "HSE06": -3.79}, "C11_C22_C33_GPa": {"r²SCAN+rVV10": [371, 392, 369], "r²SCAN": [339, 388, 373], "PBEsol": [355, 375, 355], "LDA": [397, 395, 365], "HSE06": [328, 393, 379]}, "C23_C13_C12_GPa": {"r²SCAN+rVV10": [130, 108, 147], "r²SCAN": [128, 97, 133], "PBEsol": [127, 107, 143], "LDA": [135, 124, 163], "HSE06": [128, 91, 128]}, "C44_C55_C66_GPa": {"r²SCAN+rVV10": [92, 92, 130], "r²SCAN": [89, 84, 125], "PBEsol": [85, 85, 123], "LDA": [91, 95, 133], "HSE06": [91, 82, 124]}, "Hill_bulk_and_shear_moduli_GPa": {"r²SCAN+rVV10": [211, 111], "r²SCAN": [201, 107], "PBEsol": [204, 104], "LDA": [222, 111], "HSE06": [198, 107]}, "gap_eV": {"r²SCAN+rVV10": 3.17, "r²SCAN": 3.21, "PBEsol": 2.81, "LDA": 2.77, "HSE06": 4.44}, "lattice_constants_A": {"r²SCAN+rVV10": [5.25, 5.038, 5.065], "r²SCAN": [5.269, 5.05, 5.082], "PBEsol": [5.246, 5.037, 5.063], "LDA": [5.198, 4.997, 5.017], "HSE06": [5.267, 5.051, 5.083]}, "what_explains_them_in_r²SCAN+rVV10": {"volume_per_cation_site_A3": 33.49, "density_g_per_cm3": 10.109, "by_element": {"Nb": {"coordination": 6.6, "bond_A": 2.05, "bader_charge_e": 2.88, "mean_born_charge_e": 6.17, "shift_against_O_pm_per_MV_per_cm": 0.75, "shift_against_O_pm_per_percent_of_strain": -1.14}, "Hf": {"coordination": 6.7, "bond_A": 2.131, "bader_charge_e": 2.73, "mean_born_charge_e": 5.23, "shift_against_O_pm_per_MV_per_cm": 0.74, "shift_against_O_pm_per_percent_of_strain": -1.06}, "Ba": {"coordination": 6.9, "bond_A": 2.482, "bader_charge_e": 1.54, "mean_born_charge_e": 2.92, "shift_against_O_pm_per_MV_per_cm": 0.77, "shift_against_O_pm_per_percent_of_strain": -2.9}, "O": {"coordination": 3.3, "bond_A": 2.125, "bader_charge_e": -1.35, "mean_born_charge_e": -2.61}}, "largest_shear_stress_that_the_held_shape_leaves_GPa": 0.5, "anions'_mean_polar_shift_A": 0.291, "effective_polar_frequency_per_cm": 296, "ions'_part_of_the_permittivity_33": {"linear": 18.4, "between fields of ±1 MV/cm": 18.4}, "with_the_ions_clamped": {"e33_C_per_m2": 0.62, "C33_GPa": 442}, "ions'_part_of_e33_C_per_m2": {"linear": -2.13, "between strains of ±0.5%": -2.13}}}, "tetragonal (P4₂/nmc)": {"mean_static_permittivity": {"r²SCAN+rVV10": 30.3, "r²SCAN": 31.7, "PBEsol": 32.8, "LDA": 31.5, "HSE06": 30.4}, "static_permittivity's_principal_values": {"r²SCAN+rVV10": [22.5, 31.6, 36.8], "r²SCAN": [22.5, 33.9, 38.8], "PBEsol": [24.3, 33.9, 40.2], "LDA": [23.5, 33.6, 37.4], "HSE06": [22.1, 31.9, 37.4]}, "mean_optical_permittivity": {"r²SCAN+rVV10": 4.86, "r²SCAN": 4.83, "PBEsol": 5.29, "LDA": 5.31, "HSE06": 4.52}, "Hill_bulk_and_shear_moduli_GPa": {"r²SCAN+rVV10": [227, 73]}, "gap_eV": {"r²SCAN+rVV10": 3.72, "r²SCAN": 3.74, "PBEsol": 3.3, "LDA": 3.3, "HSE06": 4.93}, "lattice_constants_A": {"r²SCAN+rVV10": [5.168, 5.093, 5.091], "r²SCAN": [5.192, 5.102, 5.101], "PBEsol": [5.161, 5.091, 5.088], "LDA": [5.106, 5.05, 5.048], "HSE06": [5.185, 5.102, 5.098]}, "share_of_Hf_and_Zr_with_eight_bonds_of_those_that_vacancies_allow": {"r²SCAN+rVV10": 0.34, "r²SCAN": 0.34, "PBEsol": 0.34, "LDA": 0.41, "HSE06": 0.34}, "what_explains_them_in_r²SCAN+rVV10": {"volume_per_cation_site_A3": 33.5, "density_g_per_cm3": 10.104, "by_element": {"Nb": {"coordination": 5.4, "bond_A": 1.971, "bader_charge_e": 2.87, "mean_born_charge_e": 6.26, "shift_against_O_pm_per_MV_per_cm": 1.28}, "Hf": {"coordination": 6.7, "bond_A": 2.139, "bader_charge_e": 2.74, "mean_born_charge_e": 5.28, "shift_against_O_pm_per_MV_per_cm": 1.22}, "Ba": {"coordination": 7.9, "bond_A": 2.523, "bader_charge_e": 1.53, "mean_born_charge_e": 2.88, "shift_against_O_pm_per_MV_per_cm": 1.44}, "O": {"coordination": 3.3, "bond_A": 2.129, "bader_charge_e": -1.35, "mean_born_charge_e": -2.64}}, "largest_shear_stress_that_the_held_shape_leaves_GPa": 1.2, "anions'_mean_tetragonal_shift_along_a_b_c_A": [0.26, 0.12, 0.0], "effective_polar_frequency_per_cm": 252, "ions'_part_of_the_permittivity_33": {"linear": 30.8, "between fields of ±1 MV/cm": 31.0}}}, "monoclinic (P2₁/c)": {"mean_static_permittivity": {"r²SCAN+rVV10": 19.0, "r²SCAN": 19.7, "PBEsol": 20.0, "LDA": 18.9, "HSE06": 19.4}, "static_permittivity's_principal_values": {"r²SCAN+rVV10": [15.1, 20.1, 21.7], "r²SCAN": [15.7, 20.9, 22.5], "PBEsol": [15.9, 21.1, 23.0], "LDA": [15.1, 19.9, 21.8], "HSE06": [15.6, 20.3, 22.2]}, "mean_optical_permittivity": {"r²SCAN+rVV10": 4.72, "r²SCAN": 4.68, "PBEsol": 5.11, "LDA": 5.14, "HSE06": 4.36}, "Hill_bulk_and_shear_moduli_GPa": {"r²SCAN+rVV10": [176, 98]}, "gap_eV": {"r²SCAN+rVV10": 3.16, "r²SCAN": 3.13, "PBEsol": 2.76, "LDA": 2.78, "HSE06": 4.3}, "lattice_constants_A": {"r²SCAN+rVV10": [5.26, 5.107, 5.201], "r²SCAN": [5.3, 5.133, 5.199], "PBEsol": [5.272, 5.113, 5.194], "LDA": [5.212, 5.063, 5.159], "HSE06": [5.315, 5.146, 5.188]}, "what_explains_them_in_r²SCAN+rVV10": {"angles_deg": [90.0, 90.0, 98.9], "volume_per_cation_site_A3": 34.51, "density_g_per_cm3": 9.81, "by_element": {"Nb": {"coordination": 6.6, "bond_A": 2.046, "bader_charge_e": 2.88, "mean_born_charge_e": 6.14, "shift_against_O_pm_per_MV_per_cm": 0.6}, "Hf": {"coordination": 6.7, "bond_A": 2.127, "bader_charge_e": 2.72, "mean_born_charge_e": 5.18, "shift_against_O_pm_per_MV_per_cm": 0.55}, "Ba": {"coordination": 6.7, "bond_A": 2.47, "bader_charge_e": 1.53, "mean_born_charge_e": 2.88, "shift_against_O_pm_per_MV_per_cm": 0.55}, "O": {"coordination": 3.3, "bond_A": 2.123, "bader_charge_e": -1.35, "mean_born_charge_e": -2.58}}, "largest_shear_stress_that_the_held_shape_leaves_GPa": 0.7, "effective_polar_frequency_per_cm": 332, "ions'_part_of_the_permittivity_33": {"linear": 15.3, "between fields of ±1 MV/cm": 15.3}}}}, "changes": {"from": "HfO2, stress-free", "the polar phase's mean static permittivity": {"r²SCAN+rVV10": 2.3, "r²SCAN": 2.6, "PBEsol": 2.3, "LDA": 1.9, "HSE06": 2.6, "methods_agree_on_the_sign": "yes"}, "the polar phase's e33, in C/m²": {"r²SCAN+rVV10": -0.1, "r²SCAN": -0.13, "PBEsol": -0.09, "LDA": -0.11, "HSE06": -0.13, "methods_agree_on_the_sign": "yes"}, "the polar phase's d33 with its plane clamped, in pm/V": {"r²SCAN+rVV10": -0.68, "r²SCAN": -0.68, "PBEsol": -0.63, "LDA": -0.72, "HSE06": -0.68, "methods_agree_on_the_sign": "yes"}, "the tetragonal phase's mean static permittivity": {"r²SCAN+rVV10": -49.3, "r²SCAN": -90.4, "PBEsol": -52.6, "LDA": -24.7, "HSE06": -50.9, "methods_agree_on_the_sign": "yes"}, "the monoclinic phase's mean static permittivity": {"r²SCAN+rVV10": 1.7, "r²SCAN": 2.1, "PBEsol": 1.8, "LDA": 1.4, "HSE06": 2.4, "methods_agree_on_the_sign": "yes"}}, "r²SCAN+rVV10_structure_of_the_polar_phase": {"cell_A": [[10.5, 0.0, 0.0], [0.0, 10.075, 0.0], [0.0, 0.0, 10.129]], "fractional_positions": {"Nb": "0.9832 0.9923 0.9988; 0.4836 0.4868 0.5019", "Hf": "0.9845 0.9885 0.5004; 0.0193 0.7606 0.7518; 0.0213 0.7557 0.2478; 0.9856 0.4903 0.0020; 0.9856 0.4880 0.4948; 0.0157 0.2607 0.7511; 0.0136 0.2589 0.2509; 0.7636 0.9883 0.7498; 0.7675 0.9924 0.2497; 0.7329 0.7623 0.0046; 0.7350 0.7590 0.4921; 0.7687 0.4931 0.2505; 0.7356 0.2594 0.9967; 0.7363 0.2539 0.4992; 0.4824 0.9951 0.0057; 0.4840 0.9873 0.4993; 0.5123 0.7680 0.7580; 0.5158 0.7564 0.2491; 0.4837 0.4901 0.0008; 0.5134 0.2521 0.7470; 0.5189 0.2591 0.2493; 0.2652 0.9938 0.7498; 0.2669 0.9917 0.2515; 0.2358 0.7582 0.0015; 0.2339 0.7574 0.5012; 0.2656 0.4938 0.7498; 0.2674 0.4888 0.2504; 0.2360 0.2600 0.9960; 0.2320 0.2558 0.5005", "Ba": "0.7547 0.5022 0.7483", "O": "0.8680 0.8616 0.8803; 0.8826 0.8487 0.6251; 0.8683 0.8530 0.3709; 0.8920 0.8626 0.1227; 0.9551 0.6016 0.8362; 0.8218 0.5889 0.5219; 0.9452 0.5812 0.3014; 0.8162 0.5911 0.0660; 0.8849 0.3384 0.8856; 0.8919 0.3422 0.6118; 0.8673 0.3513 0.3706; 0.8821 0.3538 0.1270; 0.9388 0.0823 0.8226; 0.8171 0.0826 0.5667; 0.9347 0.0881 0.3190; 0.8190 0.0853 0.0642; 0.6133 0.9200 0.8776; 0.6303 0.8861 0.6252; 0.6173 0.8949 0.3746; 0.6334 0.8950 0.1284; 0.6769 0.7014 0.8294; 0.5673 0.6444 0.5659; 0.6858 0.6668 0.3076; 0.5636 0.6611 0.0692; 0.5985 0.3712 0.8865; 0.6110 0.3808 0.6050; 0.6152 0.3993 0.3719; 0.6365 0.3962 0.1254; 0.6913 0.1653 0.8091; 0.5710 0.1474 0.5714; 0.6860 0.1607 0.3194; 0.5713 0.1575 0.0755; 0.3671 0.8594 0.8769; 0.3813 0.8537 0.6242; 0.3673 0.8529 0.3748; 0.3822 0.8556 0.1261; 0.4406 0.5883 0.8178; 0.3224 0.5848 0.5629; 0.4381 0.5845 0.3241; 0.3170 0.5892 0.0727; 0.3604 0.3585 0.8732; 0.3811 0.3573 0.6232; 0.3690 0.3546 0.3772; 0.3852 0.3543 0.1252; 0.4283 0.0935 0.8257; 0.3200 0.0912 0.5733; 0.4341 0.0897 0.3201; 0.3141 0.0928 0.0729; 0.1145 0.8987 0.8802; 0.1345 0.8950 0.6257; 0.1189 0.8917 0.3758; 0.1328 0.8986 0.1233; 0.1965 0.6701 0.8156; 0.0708 0.6558 0.5728; 0.1883 0.6587 0.3210; 0.0741 0.6599 0.0722; 0.1209 0.3997 0.8742; 0.1354 0.3920 0.6252; 0.1190 0.3917 0.3734; 0.1350 0.3870 0.1249; 0.1828 0.1610 0.8193; 0.0702 0.1536 0.5690; 0.1827 0.1590 0.3187; 0.0608 0.1511 0.0635"}}, "notes_on_the_results": {"doubts": ["In every method the tetragonal cell has distorted with the cell's own period, and only 34 to 41% of the Hf and Zr that could have eight bonds keep them. That can halve its permittivity."]}, "run_times": ["one phase's search with PET-MAD, and its r²SCAN+rVV10 relaxations in our DFT code, 6 runs (96 atoms): 207 to 1,632 s each on 8 vCPUs (AMD EPYC, Intel Xeon).", "r²SCAN+rVV10 relaxations and responses to fields and strains, for 3 phases, in our DFT code (96 atoms): 3,547 s on 16 vCPUs (AMD EPYC).", "the phases relaxed again in r²SCAN, in our DFT code, with steps from PET-MAD (96 atoms): 379 s on 8 vCPUs (Intel Xeon).", "r²SCAN relaxations and responses to fields and strains, for 3 phases, in our DFT code (96 atoms): 3,089 s on 16 vCPUs (Intel Xeon).", "the phases relaxed again in PBEsol, in our DFT code, with steps from PET-MAD (96 atoms): 173 s on 8 vCPUs (Intel Xeon).", "PBEsol relaxations and responses to fields and strains, for 3 phases, in our DFT code (96 atoms): 4,330 s on 16 vCPUs (Intel Xeon).", "the phases relaxed again in LDA, in our DFT code, with steps from PET-MAD (96 atoms): 278 s on 8 vCPUs (Intel Xeon).", "LDA relaxations and responses to fields and strains, for 3 phases, in our DFT code (96 atoms): 1,986 s on 16 vCPUs (Intel Xeon).", "HSE06 relaxations and responses to fields and strains, for 3 phases, in our DFT code (96 atoms): 528 s on one H100."]}